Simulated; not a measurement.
{"formula": "Sr2LaCu3O6", "space_group": "P4/mmm", "property": "magnetic ground state among collinear orders", "method": {"name": "r²SCAN+U (U = 3 eV on Cu)", "program": "dft", "known_error": "It can choose the wrong order, or give one to a crystal that really has none, and on three antiferromagnets of divalent Cu in our tests, r²SCAN with a U made the strongest coupling 1.3 to 1.9 times the measured one. Its competing phases and elements may have used any of our builds. Put on one zero, their energies agreed within 0.13 meV per atom in nine of ten, but about one magnetic run in fifty ended in another state."}, "notes": ["The moments are spins alone, and a site's is that within a sphere whose radius is about 0.4 of its atom's shortest bond.", "A label such as Cu2 counts that element's sites, in the structure's order.", "In our tests on ten oxides and oxychlorides of divalent Cu, the gap in r²SCAN with a U missed measured ones by 0.4 eV on average, and was from 1.0 too narrow to 0.4 too wide."], "caution": "Some of these results are doubtful; see the notes after them.", "structure": {"cell": {"a": 3.847, "c": 11.712}, "sites": [["Sr", "2g", 0, 0, 0.3044], ["La", "1a", 0, 0, 0], ["Cu", "1d", 0.5, 0.5, 0.5], ["Cu", "2h", 0.5, 0.5, 0.1567], ["O", "2h", 0.5, 0.5, 0.3458], ["O", "4i", 0, 0.5, 0.1377]], "relaxed_in": "r²SCAN+U (U = 3 eV on Cu)", "starting_structure": "a calculated one from the Alexandria database"}, "values": {"magnetic_order": "antiferromagnetic", "kind_of_order_is_decided_in_this_method": true, "net_moment_μB_per_formula_unit": 0.0, "site_moments_μB": {"Cu2": [0.6, -0.6]}, "list_of_orders": [{"order": "the ground state's order (spins opposed in all of the Cu2–Cu2 pairs at 3.69 Å, all at 3.85 Å and all at 8.03 Å)", "energy_meV_per_magnetic_atom": -169}, {"order": "spins opposed in all of the Cu2–Cu2 pairs at 3.69 Å, all at 3.85 Å and none at 8.03 Å", "energy_meV_per_magnetic_atom": -169}, {"order": "spins opposed in none of the Cu2–Cu2 pairs at 3.69 Å, all at 3.85 Å and all at 8.03 Å", "energy_meV_per_magnetic_atom": -167}, {"order": "spins opposed in none of the Cu2–Cu2 pairs at 3.69 Å, all at 3.85 Å and none at 8.03 Å", "energy_meV_per_magnetic_atom": -167}, {"order": "parallel spins", "energy_meV_per_magnetic_atom": 0}]}, "ground_state": {"method": "r²SCAN+U", "program": "dft", "energy_above_hull_meV_per_atom": 36}, "notes_on_the_results": {"notes": ["By their coarse meshes of k-points, the list's energies can be several meV off.", "Spins are opposed in all of the Cu2–Cu2 pairs at 3.67 Å and in all at 3.85 Å. The spins form (112) layers 0.9 to 1.5 Å apart, two up and two down. The pairs that O bridges at over 140° are Cu–O–Cu at 3.85 Å (167°), all opposed.", "This is the lowest state found from 13 collinear starts. The list's distances and energies, per magnetic atom, are from rougher runs with fewer k-points, on the structure relaxed from parallel spins. With the two compared states relaxed and with the full k-points, this state lies 173 meV per magnetic atom below parallel spins. The list leaves out further states, from −87 up. In the list, the state at 0 is a metal. The atoms that count as magnetic here are 2/3 of the Cu.", "The electrons with a U may settle in several states, and this is the lowest that a search found in this cell."]}}